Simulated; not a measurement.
{"series": "Core levels of the products of the adsorption of fluorinating gases on bare Ru(0001)", "what_changes": "the gas", "about": "These values are gathered from the members' own records, and the series may have further members that aren't given here. A pair of members is compared in the methods that have both. The methods disagree on it if two put it in opposite orders, each by more than any stated margin, and it's otherwise too close to tell if one is within that margin. Signs are counted likewise. A percentage is null where the mean size is within the margin. Agreement between methods doesn't show that they're right.", "quantities": [{"quantity": "F 1s binding energy from the Fermi level, in eV", "methods_and_checks": ["Plane-wave PAW DFT in VASP 6.6.1, as the difference of total energies with and without a core hole, corrected on a surface for the hole's periodic images. Each functional takes the same structure, which r²SCAN+rVV10 in our DFT code relaxed, mostly from a learned potential's proposal. Each element's binding energies are tied to one measured line, so the functionals' agreement on their size shows little, and it's their changes between members that test them. The runs have a frozen core, and on our test molecules r²SCAN's 2p shifts of Al, Si, P and S were on average 6 to 7% larger than all-electron PySCF's, by up to 0.6 eV, and some metals' were off by as large a share or more. A small shift whose initial- and final-state parts nearly cancel can be off by a larger one. A member with unlike atoms of an element gives the sort that its note names. Unless the quantity names an element, that atom can be of another element from one member to the next, as the one that binds comes first. Outside metals each face has its own zero, its vacuum level, so a change of binding energy between faces includes that of their potentials, and spectra wouldn't show it as it stands. Members can differ in their site and coverage, and their own records have the known errors."], "members": [{"member": "F2", "note": "1s of F, bonded to 3 Ru of the surface; its sort is unchecked against measurements", "r²SCAN": 683.15, "RPBE": 683.19, "PBEsol": 683.31}, {"member": "NF3", "note": "1s of F, bonded to 3 Ru of the surface; its sort is unchecked against measurements", "r²SCAN": 683.1, "RPBE": 683.14, "PBEsol": 683.28}, {"member": "SF4", "note": "1s of F, bonded to 3 Ru of the surface; its sort is unchecked against measurements", "r²SCAN": 683.09, "RPBE": 683.12, "PBEsol": 683.25}, {"member": "SF6", "note": "1s of F, bonded to 3 Ru of the surface; its sort is unchecked against measurements", "r²SCAN": 683.14, "RPBE": 683.15, "PBEsol": 683.28}, {"member": "ClF3", "note": "1s of F, bonded to 3 Ru of the surface; its sort is unchecked against measurements", "r²SCAN": 683.18, "RPBE": 683.21, "PBEsol": 683.34}, {"member": "XeF2", "note": "1s of F, bonded to 3 Ru of the surface; its sort is unchecked against measurements", "r²SCAN": 683.15, "RPBE": 683.17, "PBEsol": 683.29}], "agreement": {"margin": 0.1, "all methods": {"on_each_member's_sign": {"agree": 6, "disagree": 0}, "on_each_pair's_order": {"agree": 0, "disagree": 0, "too_close_to_tell": 15}}, "RPBE against r²SCAN": {"on_each_member's_sign": {"agree": 6, "disagree": 0}, "on_each_pair's_order": {"agree": 0, "disagree": 0, "too_close_to_tell": 15}, "mean_difference": 0.0283, "mean_absolute_difference_as_percent_of_the_mean_size": 0.0, "mean_absolute_difference_in_changes_between_members_as_percent_of_their_mean_size": null}, "PBEsol against r²SCAN": {"on_each_member's_sign": {"agree": 6, "disagree": 0}, "on_each_pair's_order": {"agree": 0, "disagree": 0, "too_close_to_tell": 15}, "mean_difference": 0.157, "mean_absolute_difference_as_percent_of_the_mean_size": 0.0, "mean_absolute_difference_in_changes_between_members_as_percent_of_their_mean_size": null}}}, {"quantity": "shift of the named atom's line from the free molecule's, in eV", "methods_and_checks": ["Plane-wave PAW DFT in VASP 6.6.1, as the difference of total energies with and without a core hole, corrected on a surface for the hole's periodic images. Each functional takes the same structure, which r²SCAN+rVV10 in our DFT code relaxed, mostly from a learned potential's proposal. Each element's binding energies are tied to one measured line, so the functionals' agreement on their size shows little, and it's their changes between members that test them. The runs have a frozen core, and on our test molecules r²SCAN's 2p shifts of Al, Si, P and S were on average 6 to 7% larger than all-electron PySCF's, by up to 0.6 eV, and some metals' were off by as large a share or more. A small shift whose initial- and final-state parts nearly cancel can be off by a larger one. A member with unlike atoms of an element gives the sort that its note names. Unless the quantity names an element, that atom can be of another element from one member to the next, as the one that binds comes first. Outside metals each face has its own zero, its vacuum level, so a change of binding energy between faces includes that of their potentials, and spectra wouldn't show it as it stands. Members can differ in their site and coverage, and their own records have the known errors."], "members": [{"member": "F2", "note": "1s of F, bonded to 3 Ru of the surface; counted from free F2's F bonded to F; its sort is unchecked against measurements", "r²SCAN": -8.55, "RPBE": -8.62, "PBEsol": -8.36}, {"member": "NF3", "note": "1s of F, bonded to 3 Ru of the surface; counted from free NF3's F bonded to N; its sort is unchecked against measurements", "r²SCAN": -6.65, "RPBE": -6.58, "PBEsol": -6.32}, {"member": "SF4", "note": "2p3/2 of S in F3S, bonded to 3 F, and to 2 Ru of the surface; counted from free SF4's S bonded to 4 F; its sort is unchecked against measurements", "r²SCAN": -6.33, "RPBE": -6.19, "PBEsol": -5.93}, {"member": "SF6", "note": "2p3/2 of S in F3S, bonded to 3 F, and to Ru of the surface; counted from free SF6's S bonded to 6 F; its sort is unchecked against measurements", "r²SCAN": -7.86, "RPBE": -7.7, "PBEsol": -7.4}, {"member": "ClF3", "note": "2p3/2 of Cl, bonded to 3 Ru of the surface; counted from free ClF3's Cl bonded to 3 F; its sort is unchecked against measurements", "r²SCAN": -8.88, "RPBE": -8.67, "PBEsol": -8.4}, {"member": "XeF2", "note": "3d5/2 of Xe, bonded to Ru of the surface; counted from free XeF2's Xe bonded to 2 F; its sort is unchecked against measurements", "r²SCAN": -4.44, "RPBE": -4.46, "PBEsol": -4.32}], "agreement": {"margin": 0.1, "all methods": {"on_each_member's_sign": {"agree": 6, "disagree": 0}, "on_each_pair's_order": {"agree": 14, "disagree": 0, "too_close_to_tell": 1}}, "RPBE against r²SCAN": {"on_each_member's_sign": {"agree": 6, "disagree": 0}, "on_each_pair's_order": {"agree": 14, "disagree": 0, "too_close_to_tell": 1}, "mean_difference": 0.0817, "mean_absolute_difference_as_percent_of_the_mean_size": 1.6, "mean_absolute_difference_in_changes_between_members_as_percent_of_their_mean_size": 6.7}, "PBEsol against r²SCAN": {"on_each_member's_sign": {"agree": 6, "disagree": 0}, "on_each_pair's_order": {"agree": 14, "disagree": 0, "too_close_to_tell": 1}, "mean_difference": 0.33, "mean_absolute_difference_as_percent_of_the_mean_size": 4.6, "mean_absolute_difference_in_changes_between_members_as_percent_of_their_mean_size": 8.9}}}, {"quantity": "shift from the substrate's own line, of a surface atom that the species has changed, in eV", "methods_and_checks": ["Plane-wave PAW DFT in VASP 6.6.1, as the difference of total energies with and without a core hole, corrected on a surface for the hole's periodic images. Each functional takes the same structure, which r²SCAN+rVV10 in our DFT code relaxed, mostly from a learned potential's proposal. Each element's binding energies are tied to one measured line, so the functionals' agreement on their size shows little, and it's their changes between members that test them. The runs have a frozen core, and on our test molecules r²SCAN's 2p shifts of Al, Si, P and S were on average 6 to 7% larger than all-electron PySCF's, by up to 0.6 eV, and some metals' were off by as large a share or more. A small shift whose initial- and final-state parts nearly cancel can be off by a larger one. A member with unlike atoms of an element gives the sort that its note names. Unless the quantity names an element, that atom can be of another element from one member to the next, as the one that binds comes first. Outside metals each face has its own zero, its vacuum level, so a change of binding energy between faces includes that of their potentials, and spectra wouldn't show it as it stands. Members can differ in their site and coverage, and their own records have the known errors."], "members": [{"member": "F2", "note": "3d5/2 of surface Ru bonded to 9 Ru, and to F of the species; its sort is unchecked against measurements", "r²SCAN": -0.25, "RPBE": -0.25, "PBEsol": -0.22}, {"member": "NF3", "note": "3d5/2 of surface Ru bonded to 9 Ru, and to N of the species; its sort is unchecked against measurements", "r²SCAN": 1.04, "RPBE": 0.91, "PBEsol": 0.88}, {"member": "SF4", "note": "3d5/2 of surface Ru bonded to 9 Ru, and to S of the species; its sort is unchecked against measurements", "r²SCAN": -0.3, "RPBE": -0.29, "PBEsol": -0.29}, {"member": "SF6", "note": "3d5/2 of surface Ru bonded to 9 Ru, and to S of the species; its sort is unchecked against measurements", "r²SCAN": 0.04, "RPBE": 0.01, "PBEsol": -0.01}, {"member": "ClF3", "note": "3d5/2 of surface Ru bonded to 9 Ru, and to F of the species; its sort is unchecked against measurements", "r²SCAN": -0.27, "RPBE": -0.26, "PBEsol": -0.23}, {"member": "XeF2", "note": "3d5/2 of surface Ru bonded to 9 Ru, and to F of the species; its sort is unchecked against measurements", "r²SCAN": -0.29, "RPBE": -0.29, "PBEsol": -0.26}], "agreement": {"margin": 0.1, "all methods": {"on_each_member's_sign": {"agree": 5, "disagree": 0, "too_close_to_tell": 1}, "on_each_pair's_order": {"agree": 9, "disagree": 0, "too_close_to_tell": 6}}, "RPBE against r²SCAN": {"on_each_member's_sign": {"agree": 5, "disagree": 0, "too_close_to_tell": 1}, "on_each_pair's_order": {"agree": 9, "disagree": 0, "too_close_to_tell": 6}, "mean_difference": -0.0233, "mean_absolute_difference_as_percent_of_the_mean_size": 8.2, "mean_absolute_difference_in_changes_between_members_as_percent_of_their_mean_size": 10.6}, "PBEsol against r²SCAN": {"on_each_member's_sign": {"agree": 5, "disagree": 0, "too_close_to_tell": 1}, "on_each_pair's_order": {"agree": 9, "disagree": 0, "too_close_to_tell": 6}, "mean_difference": -0.0167, "mean_absolute_difference_as_percent_of_the_mean_size": 14.6, "mean_absolute_difference_in_changes_between_members_as_percent_of_their_mean_size": 16.3}}}, {"quantity": "S 2p3/2 binding energy from the Fermi level, in eV", "methods_and_checks": ["Plane-wave PAW DFT in VASP 6.6.1, as the difference of total energies with and without a core hole, corrected on a surface for the hole's periodic images. Each functional takes the same structure, which r²SCAN+rVV10 in our DFT code relaxed, mostly from a learned potential's proposal. Each element's binding energies are tied to one measured line, so the functionals' agreement on their size shows little, and it's their changes between members that test them. The runs have a frozen core, and on our test molecules r²SCAN's 2p shifts of Al, Si, P and S were on average 6 to 7% larger than all-electron PySCF's, by up to 0.6 eV, and some metals' were off by as large a share or more. A small shift whose initial- and final-state parts nearly cancel can be off by a larger one. A member with unlike atoms of an element gives the sort that its note names. Unless the quantity names an element, that atom can be of another element from one member to the next, as the one that binds comes first. Outside metals each face has its own zero, its vacuum level, so a change of binding energy between faces includes that of their potentials, and spectra wouldn't show it as it stands. Members can differ in their site and coverage, and their own records have the known errors."], "members": [{"member": "SF4", "note": "2p3/2 of S in F3S, bonded to 3 F, and to 2 Ru of the surface; its sort is unchecked against measurements", "r²SCAN": 166.02, "RPBE": 165.93, "PBEsol": 165.94}, {"member": "SF6", "note": "2p3/2 of S in F3S, bonded to 3 F, and to Ru of the surface; its sort is unchecked against measurements", "r²SCAN": 167.18, "RPBE": 167.0, "PBEsol": 166.99}], "agreement": {"margin": 0.1, "all methods": {"on_each_member's_sign": {"agree": 2, "disagree": 0}, "on_each_pair's_order": {"agree": 1, "disagree": 0}}, "RPBE against r²SCAN": {"on_each_member's_sign": {"agree": 2, "disagree": 0}, "on_each_pair's_order": {"agree": 1, "disagree": 0}, "mean_difference": -0.135, "mean_absolute_difference_as_percent_of_the_mean_size": 0.1, "mean_absolute_difference_in_changes_between_members_as_percent_of_their_mean_size": 7.8}, "PBEsol against r²SCAN": {"on_each_member's_sign": {"agree": 2, "disagree": 0}, "on_each_pair's_order": {"agree": 1, "disagree": 0}, "mean_difference": -0.135, "mean_absolute_difference_as_percent_of_the_mean_size": 0.1, "mean_absolute_difference_in_changes_between_members_as_percent_of_their_mean_size": 9.5}}}]}